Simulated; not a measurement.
{"formula": "LiCaUF8", "space_group": "I-4", "property": "surface energy and band edges", "of": {"face": "(1 1 2)", "terminations": ["F, with F at 1.06 Å and F at 1.29 Å beneath it as cut", "F, with F at 0.85 Å and F at 1.31 Å beneath it as cut"]}, "method": {"name": "r²SCAN+U (U = 1 eV on uranium) on a slab, with HSE06 for the band edges that are marked so", "program": "dft", "known_error": "Magnets with a gap are untested, and on ten faces of other crystals ionisation energies were on average 0.8 eV too low in r²SCAN and 0.4 eV off in HSE06, and up to 1.7 and 1.1 too low. No slab in those tests had a U."}, "notes": ["The slab was started in the crystal's magnetic order, and no other was tried at the face.", "The band edges are the crystal's own, and leave out the face's states in the gap, which either side may hold.", "The moments are sizes, for each element's outermost atoms, however deep those lie. Each is within a sphere whose radius is about 0.4 of its atom's shortest bond, so a change in that bond at the face changes the value by that alone.", "The cut isn't flat, but goes round some atoms.", "The cut breaks 8.2 Ca–F (2.29 to 2.42 Å) and 4.1 Li–F (1.90 Å) bonds per nm², for the two new faces together.", "The slab's two sides differ, so its energy and stress are their means, and any pair of numbers is in the order of the terminations.", "The slab is bare and stoichiometric. A learned potential (PET-OMat) chose its cut and starting positions, from which r²SCAN+U relaxed it, with its middle held. A reconstruction may have been missed.", "The remaining notes are on the crystal's structure and ground state.", "The ground state's moments on uranium are the spins alone, without the orbital moments that spin–orbit coupling brings. The real moments on uranium, and their order, may be quite different, or they may vanish.", "In our tests on UO₂, CeO₂ and CeF₃, the gap in r²SCAN+U was about 1 to 3 eV too narrow (against the measured gaps in Chen and Kaltsoyannis, J. Phys. Chem. C 126, 11426, 2022; Lukens et al., Chemical Science, 2023; and Itoh et al., Journal of Luminescence, 2009).", "With spin–orbit coupling a gap in r²SCAN+U is usually too narrow, so it needn't be nearer the real one than the gap without.", "r²SCAN+U can choose the wrong magnetic order, or give one to a crystal that really has none."], "caution": "Some of these results are doubtful; see the notes after them.", "values": {"mean_surface_energy_J_per_m2": 0.32, "ionisation_energy_eV": [8.32, 8.04], "electron_affinity_eV": [6.55, 6.27], "ionisation_energy_hse06_eV": [9.46, 9.19], "electron_affinity_hse06_eV": [5.98, 5.71], "filled_surface_states_above_valence_top_eV": 0.57, "mean_tensile_surface_stress_averaged_over_directions_N_per_m": 0.4, "outer_atoms_move_out_from_slab_middle_A": [{"F": -0.02}, {"F": 0.16}], "moment_within_spheres_of_topmost_atoms_μB": [{"U": 0.84}, {"U": 0.85}], "their_moment_within_spheres_in_the_crystal_μB": [{"U": 0.87}, {"U": 0.87}]}, "structure": {"cell": {"a": 5.246, "c": 10.842}, "sites": [["Li", "2a", 0, 0, 0], ["Ca", "2c", 0, 0.5, 0.25], ["U", "2b", 0, 0, 0.5], ["F", "8g", 0.1654, 0.2027, 0.6556], ["F", "8g", 0.1743, 0.722, 0.0738]], "relaxed_in": "r²SCAN+U (U = 1 eV on uranium)", "starting_structure": "a calculated one from the Materials Project", "slab": {"atoms": 66, "thickness_A": 18.4, "surface_cell": {"a": 6.57, "b": 7.42, "gamma": 90.0}}}, "ground_state": {"method": "r²SCAN+U", "program": "dft", "energy_above_hull_meV_per_atom": 56, "magnetic_order": "ferromagnetic", "kind_of_order_is_decided_in_this_method": false}, "notes_on_the_results": {"notes": ["Relaxing forms new Li–F bonds of 1.88 Å in place of severed ones.", "It moves F atoms by up to 1.1 Å, so the values are of a face that has rearranged, and may no longer end as it was cut.", "In HSE06 the crystal and the slab may have their open shells in different states, so its band edges are less sure.", "The surface stress isn't converged with thickness: a thinner slab gives 0.1 N/m.", "In the slab's middle, the orbitals that have a U started from the crystal's own filling. Near its faces they went on from a thinner slab's, which had started from that too. The free atoms were slightly shaken. Some or all of the outer uranium ions ended in another filling than the crystal's. The outer ions' other fillings weren't searched, and one may lie lower.", "The values leave out spin–orbit coupling, which takes the crystal's gap from 1.77 to 1.57 eV, and can move both band edges.", "Another cut of this face gives 0.43 J/m², as the mean of its two sides.", "The remaining notes are on the crystal's structure and ground state.", "The magnetic order is undecided, since the lowest states are too close to rank with confidence."]}, "run_times": {"this_property": ["The learned potential PET-OMat, first guess at the structure, which DFT may not use (11 atoms): 12 s on 4 vCPUs (AMD EPYC).", "The learned potential PET-OMat, screening and relaxations of candidate slabs, 3 runs (at most 96 atoms): from 98 s (1 face) to 5.2 min (12 faces) on 16 vCPUs (Intel Xeon), summing to 8.8 min.", "r²SCAN+U single point, 3 runs (spin-polarised, cell with vacuum): from 13 min (55 atoms, 16 k-points) to 22 min (66 atoms, 12 k-points) on 32 vCPUs, summing to 49 min.", "r²SCAN+U single point, 3 runs (11 atoms, spin-polarised): from 41 s (112 k-points) to 54 s (96 k-points) on 4 vCPUs (AMD EPYC), summing to 2.4 min.", "r²SCAN+U single point, 17 runs (spin-polarised, cell with vacuum): from 23 s (33 atoms, 6 k-points) to 7.9 min (66 atoms, 12 k-points) on 16 vCPUs (AMD EPYC), summing to 45 min.", "r²SCAN+U relaxation in a fixed cell, 13 runs (spin-polarised): from 96 s (11 atoms, 96 k-points, 6 steps) to 42 min (66 atoms, 9 k-points, cell with vacuum, 13 steps) on 16 vCPUs (AMD EPYC), summing to 3.9 h.", "r²SCAN+U single point with band energies, 5 runs (spin-polarised, cell with vacuum): from 7.9 min (55 atoms, 16 k-points, bands at 29 k-points) to 11 min (66 atoms, 12 k-points, bands at 20 k-points) on 16 vCPUs (AMD EPYC), summing to 47 min.", "r²SCAN+U single point with band energies (11 atoms, 4×4×4 k-mesh, bands at 1 k-point, spin-polarised): 19 s on 4 vCPUs (AMD EPYC).", "HSE06 single point, 7 runs (spin-polarised): from 44 s (11 atoms, 4×4×4 k-mesh) to 42 min (44 atoms, 4 k-points, cell with vacuum) on 16 vCPUs, summing to 2.1 h.", "PBEsol+U single point, 2 runs (11 atoms, 16 k-points, spin-polarised): 4 to 5 s each on 4 vCPUs (Intel Xeon).", "PBEsol+U search for the lowest filling of the orbitals (11 atoms, 16 k-points, spin-polarised, light settings): 12 s on 4 vCPUs (Intel Xeon).", "r²SCAN+U single point, with its SCF unconverged (66 atoms, 12 k-points, spin-polarised, cell with vacuum): 15 min on 16 vCPUs (AMD EPYC).", "Together these used 154 vCPU-hours.", "These runs were for 5 cuts of its faces together."]}}